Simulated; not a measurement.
{"film": "borophosphosilicate glass with three B and two P to 14 Si", "guest": "Ag", "method": "Plane-wave PAW DFT in our DFT code, at Γ, in fixed periodic cells with one added atom of the guest. Many starts were proposed by a learned potential, and r²SCAN found every structure here, with a cutoff of 330 eV, coarse grids and a held total spin. Energies are single points at those structures, with a free spin and the program's search for lower electronic states, in r²SCAN, r²SCAN+rVV10 and PBEsol at 570 eV, and in HSE06 and DD-PBE0 at 510 eV. (The cutoffs are smooth, and the program's warnings quote their upper ends, 10% higher.) Another method may prefer another site, spin or path than r²SCAN's. DD-PBE0 is PBE0 with 1/ε∞ of exact exchange, here 0.46. A full shell with a wide gap was tested for a magnetic state only in r²SCAN. There is no spin–orbit coupling, and no thermal or zero-point term. A cell's highest filled and lowest empty Kohn–Sham levels are given where they lie at the guest, shifted for its images, which can put them outside the gap.", "cells": "The film is modelled by 5 periodic cells, with no surface, which were chosen from 12 for a low energy and a wide gap. Each was built from chosen groups, with no dangling bond, by Wooten, Winer and Weaire's bond switching on our own rough springs, at a chosen 2.18 g/cm³, so its chemistry is assumed, and a deposited film has more defects. The learned potential PET-MAD-S 1.6 then relaxed each, with or without a brief anneal, and kept whichever of 40 or more local disturbances lowered it, and r²SCAN+rVV10 relaxed it to zero stress. This record uses 2 of them.", "check_against_measurements": "We found no measured energy of solution or charge level to check these against. Ten ions' bonds in silica, two silicate glasses and As₂Se₃ were a mean of 3.7% from those in X-ray absorption, and mostly too long, which missed our mark of 3%. The measured ions have compensating charges nearby, which these lack, and six are in a glass of another composition.", "known_errors": "Cells scatter by a median 0.14 eV, and in 10 trials another seed's first search moved the stablest energy by a mean of 0.15 eV (each about 6% of a typical one), and at worst by 0.65 eV. In cells four times as large, 9 energies at charge +1 moved by a mean of 0.02 eV (about 1%), 16 at +2 by 0.10 eV (2%), and 10 at higher charges by 0.25 eV (5%), and at worst by 0.53 eV. About a tenth of charged sites have a potential that is centred away from the guest, and can be further off. VASP's r²SCAN, at the same structures, differed from 21 energies of solution by a mean of 0.04 eV (1.5%). A search twice as hard found a site over 0.1 eV lower for 16 of 81 charges, and ended that much higher for 3. Real films have rarer and deeper sites, and other defects, than a few small cells do, and their density may differ.", "film_alone": {"atoms_in_a_cell": {"Si": 28, "B": 6, "P": 4, "O": 75}, "density_g_per_cm3": 2.26, "r²SCAN_permittivity_at_Γ_as_a_median_of_three_cells": {"static": 3.95, "optical": 2.19}, "gap_at_Γ_eV": {"r²SCAN": 5.89, "r²SCAN+rVV10": 5.76, "PBEsol": 5.25, "HSE06": 7.01, "DD-PBE0": 9.91}}, "definitions": "An energy of solution is that of moving one atom from its own crystal (fcc Ag, relaxed in each semilocal method on a dense mesh), or from the vacuum, to the lowest site found in a cell. Any electrons go to or from the middle of that method's gap. A real contact sets another Fermi level, and each eV higher adds the charge × 1 eV, so a negative energy needn't mean that the metal dissolves. A charge is the whole cell's, and needn't be the guest's oxidation state. Its images are corrected by Kumagai and Oba's scheme. Charges from −1 to +2 were tried. A learned potential relaxed over 100 starts in a cell, in its voids and its bonds, and at each charge r²SCAN relaxed the lowest few and some others. The guest replaces no atom, so a slow reaction with the film could end lower. A charge has values only if r²SCAN leaves no loose electron, hole or spin in the film in at least half of the cells, though the film's own bonds may take up or give a pair of electrons. A level under 0 or over the gap lies in a band. Two of the film's atoms count as bonded up to 0.33 Å over their covalent radii's sum, unless both are Si, Ge, B or P and they share two or more N, O or C neighbours. A bond is listed as broken or made only if their distance also changes by over 0.5 Å, and a metal's contacts with metals, Si or Ge aren't listed.", "stablest_charge_at_mid-gap": {"r²SCAN": "+1", "r²SCAN+rVV10": "+1", "PBEsol": "+1", "HSE06": "+1", "DD-PBE0": "+1"}, "its_mean_energy_of_solution_eV": {"from_its_crystal": {"r²SCAN": 1.09, "r²SCAN+rVV10": 1.02, "PBEsol": 1.44}, "from_the_free_atom": {"r²SCAN": -1.78, "r²SCAN+rVV10": -2.15, "PBEsol": -1.65, "HSE06": -1.66, "DD-PBE0": -2.19}}, "references'_moments_μB": {"the_free_atom": 1.0}, "mean_charge_levels_over_the_valence_edge_eV": {"r²SCAN": {"+2/+1": -0.9, "+1/−1": 3.86}, "r²SCAN+rVV10": {"+2/+1": -0.89, "+1/−1": 3.82}, "PBEsol": {"+2/+1": -0.89, "+1/−1": 3.38}, "HSE06": {"+2/+1": -0.57, "+1/−1": 4.77}, "DD-PBE0": {"+2/+1": 0.85, "+1/−1": 6.65}}, "methods_agree_on": {"the_stablest_charge": true, "the_sign_from_its_crystal": true, "the_sign_from_the_free_atom": true}, "by_charge": {"−1": {"mean_from_its_crystal_eV": {"r²SCAN": 2.92, "r²SCAN+rVV10": 2.91, "PBEsol": 2.95}, "mean_from_the_free_atom_eV": {"r²SCAN": 0.04, "r²SCAN+rVV10": -0.27, "PBEsol": -0.14, "HSE06": 0.86, "DD-PBE0": 1.21}, "r²SCAN_lowest_sites": {"cell 1": {"from_its_crystal_eV": 2.33, "charge_correction_in_that_eV": 0.2, "film's_bonds_changed": {"broken": {"Si–O": 1, "B–O": 1, "P–O": 1}, "made": {"Si–O": 1, "B–O": 3}}, "neighbours_Å": "O 2.30, O 2.54, O 2.64, O 2.65", "guest's_Bader_charge_e": 0.75, "cell's_moment_μB": 0, "lowest_empty_level": {"over_the_film's_valence_edge_eV": 5.43, "share_on_the_guest": 0.45}, "atoms_within_3.6_Å_of_the_guest_xyz": "O 0.20 -2.10 0.92; O -2.20 -0.92 0.86; O 1.06 -0.73 -2.31; O -0.99 2.43 -0.31; O -1.37 0.66 2.38; O 2.89 0.34 0.21; B -2.03 -0.56 2.21; O -0.17 2.07 -2.74; Si -1.46 2.52 -1.89; P 1.29 -3.09 1.12; O -1.34 -0.41 -3.25; Si -0.08 -1.38 -3.29; B 2.39 -1.11 -2.43"}, "cell 2": {"from_its_crystal_eV": 3.5, "charge_correction_in_that_eV": 0.38, "film's_bonds_changed": {"broken": {"Si–O": 1, "P–O": 1}, "made": {"Si–O": 2, "B–O": 1}}, "neighbours_Å": "O 2.15, O 2.19, O 2.62", "guest's_Bader_charge_e": 0.7, "cell's_moment_μB": 0, "highest_filled_level": {"over_the_film's_valence_edge_eV": 2.28, "share_on_the_guest": 0.48}, "atoms_within_3.6_Å_of_the_guest_xyz": "O -0.53 -1.28 -1.64; O 0.40 0.27 2.14; O 1.59 0.94 -1.86; O -2.71 0.24 -0.60; O -1.32 2.17 -1.25; O -1.71 -1.11 2.10; B 0.50 -2.32 -1.72; P -0.43 -0.70 2.88; O 0.77 -2.88 -0.40; O 1.72 -1.74 -2.29; Si 1.62 -0.29 -2.95; Si 2.21 2.28 -1.19; O 0.97 3.24 -0.74; P -2.90 1.79 -1.02"}}}, "0": {"mean_from_its_crystal_eV": {"r²SCAN": 2.6, "r²SCAN+rVV10": 2.57, "PBEsol": 2.91}, "mean_from_the_free_atom_eV": {"r²SCAN": -0.27, "r²SCAN+rVV10": -0.6, "PBEsol": -0.17, "HSE06": 0.17, "DD-PBE0": 0.19}, "r²SCAN_lowest_sites": {"cell 1": {"from_its_crystal_eV": 2.61, "film's_bonds_changed": "none", "neighbours_Å": "O 2.52", "guest's_Bader_charge_e": 0.12, "cell's_moment_μB": 1.0, "guest's_Hirshfeld_moment_μB": 0.64, "highest_filled_level": {"over_the_film's_valence_edge_eV": 4.14, "share_on_the_guest": 0.62}, "lowest_empty_level": {"over_the_film's_valence_edge_eV": 5.08, "share_on_the_guest": 0.49}, "atoms_within_3.6_Å_of_the_guest_xyz": "O 1.29 1.90 -1.05; O -2.16 -0.69 -1.97; O 1.63 -2.62 -0.49; O 2.17 2.00 1.32; P 1.81 2.76 0.01; O -0.96 0.57 3.18; O -3.40 -0.25 0.33; O -0.24 0.25 -3.58"}, "cell 2": {"from_its_crystal_eV": 2.58, "film's_bonds_changed": "none", "neighbours_Å": "O 2.65", "guest's_Bader_charge_e": 0.1, "cell's_moment_μB": 1.0, "guest's_Hirshfeld_moment_μB": 0.67, "highest_filled_level": {"over_the_film's_valence_edge_eV": 3.87, "share_on_the_guest": 0.66}, "lowest_empty_level": {"over_the_film's_valence_edge_eV": 4.93, "share_on_the_guest": 0.55}, "atoms_within_3.6_Å_of_the_guest_xyz": "O -1.73 1.06 -1.70; O -2.29 -0.70 1.88; O -0.09 -0.22 -3.12; O -0.67 -2.74 1.41; O -0.46 3.09 0.58; P -0.97 1.07 -2.95; O 1.60 2.82 -0.98; O -2.72 1.87 1.25; Si 1.12 3.35 0.44"}}}, "+1": {"mean_from_its_crystal_eV": {"r²SCAN": 1.09, "r²SCAN+rVV10": 1.02, "PBEsol": 1.44}, "mean_from_the_free_atom_eV": {"r²SCAN": -1.78, "r²SCAN+rVV10": -2.15, "PBEsol": -1.65, "HSE06": -1.66, "DD-PBE0": -2.19}, "r²SCAN_lowest_sites": {"cell 1": {"from_its_crystal_eV": 0.97, "charge_correction_in_that_eV": 0.39, "film's_bonds_changed": "none", "neighbours_Å": "O 2.19, O 2.19", "guest's_Bader_charge_e": 0.78, "cell's_moment_μB": 0, "highest_filled_level": {"over_the_film's_valence_edge_eV": -0.13, "share_on_the_guest": 0.76}, "atoms_within_3.6_Å_of_the_guest_xyz": "O 0.32 -1.94 0.95; O -0.65 1.14 -1.76; O 2.65 0.74 -0.26; O -2.05 -1.70 -1.13; O 0.34 1.72 2.45; O 0.20 -2.14 -2.38; O 2.53 -1.67 -1.43; P 0.12 -3.40 0.83; Si -1.38 -1.97 -2.59; Si 3.46 -0.63 -0.64"}, "cell 2": {"from_its_crystal_eV": 1.21, "charge_correction_in_that_eV": 0.39, "film's_bonds_changed": "none", "neighbours_Å": "O 2.29, O 2.33, O 2.45", "guest's_Bader_charge_e": 0.76, "cell's_moment_μB": 0, "highest_filled_level": {"over_the_film's_valence_edge_eV": -0.18, "share_on_the_guest": 0.7}, "lowest_empty_level": {"over_the_film's_valence_edge_eV": 4.34, "share_on_the_guest": 0.38}, "atoms_within_3.6_Å_of_the_guest_xyz": "O 0.27 2.14 -0.75; O -0.26 -1.04 -2.07; O -1.96 -1.21 0.84; O -0.30 0.49 2.74; O 1.92 0.94 -2.16; O 1.32 -1.51 2.33; P 1.03 2.23 -2.01; Si -3.09 -0.01 0.87; O -2.57 1.21 1.77; O -3.34 0.46 -0.64; Si 0.18 -0.95 3.34; Si -1.40 1.70 2.78; Si -2.30 -2.74 0.37; P 0.49 -1.89 -3.02"}}}, "+2": {"mean_from_its_crystal_eV": {"r²SCAN": 4.93, "r²SCAN+rVV10": 4.79, "PBEsol": 4.96}, "mean_from_the_free_atom_eV": {"r²SCAN": 2.06, "r²SCAN+rVV10": 1.62, "PBEsol": 1.87, "HSE06": 2.41, "DD-PBE0": 1.92}, "r²SCAN_lowest_sites": {"cell 1": {"from_its_crystal_eV": 4.75, "charge_correction_in_that_eV": 1.45, "film's_bonds_changed": "none", "neighbours_Å": "O 2.06, O 2.07, O 2.50", "guest's_Bader_charge_e": 1.09, "cell's_moment_μB": 0.37, "guest's_Hirshfeld_moment_μB": 0.41, "lowest_empty_level": {"over_the_film's_valence_edge_eV": -1.61, "share_on_the_guest": 0.59}, "atoms_within_3.6_Å_of_the_guest_xyz": "O 0.37 -1.59 1.26; O -0.51 1.44 -1.39; O -1.93 -1.36 -0.83; O 0.24 -1.76 -2.19; O 2.66 1.06 -0.05; O 2.49 -1.33 -1.13; Si -1.35 -1.63 -2.35; P 0.15 -3.07 1.16; P -1.09 2.57 -2.17; Si 3.51 -0.28 -0.46; Si -2.52 -2.53 0.17"}, "cell 2": {"from_its_crystal_eV": 5.12, "charge_correction_in_that_eV": 1.54, "film's_bonds_changed": "none", "neighbours_Å": "O 2.10, O 2.19, O 2.25", "guest's_Bader_charge_e": 1.07, "cell's_moment_μB": 1.0, "guest's_Hirshfeld_moment_μB": 0.41, "lowest_empty_level": {"over_the_film's_valence_edge_eV": -1.74, "share_on_the_guest": 0.42}, "atoms_within_3.6_Å_of_the_guest_xyz": "O 0.64 1.92 -0.58; O 0.04 -1.01 -1.94; O -1.60 -1.27 0.95; O 0.04 0.40 2.83; Si -2.79 -0.08 1.02; O -3.02 0.37 -0.50; O -2.22 1.13 1.89; P 1.40 2.11 -1.87; O 2.31 0.87 -2.01; O 1.65 -1.60 2.49; O -1.86 1.23 -2.66; Si -1.97 -2.83 0.53; Si -1.05 1.61 2.92; P 0.83 -1.93 -2.82"}}}}, "doubts": ["Some of these results are doubtful; see the notes after them."], "notes_on_the_results": {"doubts": ["At charge +2 in cell 1, in r²SCAN and r²SCAN+rVV10, a hole lies in the film, or in a new bond between its anions.", "At charge +2 in cell 1, the state in r²SCAN and r²SCAN+rVV10 has a moment of about 0 μB, but the structure was found with 1.", "At charge +2 in cell 1, the program questions the state or energy in DD-PBE0 (changed_filling).", "At charge +2 in cell 1, the program questions the state or energy in HSE06 (gap_may_close).", "At charge +2 in cell 1, the program questions the state or energy in HSE06 (unstable_filling)."]}, "run_times": ["the guest's starting places, by geometry alone, 2 runs: 10 to 11 s each on 4 vCPUs (AMD EPYC 9755).", "relaxations with a learned potential, and not DFT, 16 runs (114 atoms): 6 to 32 s each on one shared H100.", "relaxations at each charge, in r²SCAN at the searches' cutoff, in our DFT code, 2 runs (114 atoms): 101 to 140 s each on one H100.", "single points in r²SCAN, then r²SCAN+rVV10, then PBEsol, with the search for lower states, in our DFT code, 10 runs (113 to 114 atoms): 68 to 283 s each on 8 vCPUs (AMD EPYC, AMD EPYC 9755, Intel Xeon).", "single points in HSE06, then DD-PBE0, with the search for lower states, in our DFT code, 2 runs (113 atoms): 15 to 17 s each on one H200.", "single points in HSE06, then DD-PBE0, with the search for lower states, in our DFT code, 8 runs (114 atoms): 16 to 65 s each on one H100.", "relaxations of the film with the guest taken out, in r²SCAN at the searches' cutoff, in our DFT code, 2 runs (113 atoms): 482 to 560 s each on 4 vCPUs (AMD EPYC 9755).", "single points in r²SCAN, with the search for lower states, in our DFT code, 2 runs (113 atoms): 46 to 67 s each on 8 vCPUs (AMD EPYC 9755).", "the free atom in r²SCAN, in our DFT code (1 atoms): 19 s on 8 vCPUs (AMD EPYC).", "the free atom in r²SCAN+rVV10, in our DFT code (1 atoms): 20 s on 8 vCPUs (AMD EPYC).", "the free atom in PBEsol, in our DFT code (1 atoms): 10 s on 8 vCPUs (AMD EPYC).", "the free atom in HSE06, in our DFT code (1 atoms): 25 s on 8 vCPUs (AMD EPYC).", "the free atom in DD-PBE0, in our DFT code (1 atoms): 79 s on 8 vCPUs (AMD EPYC 9755).", "the guest's own crystal, relaxed in r²SCAN, in our DFT code (1 atoms): 9 s on 8 vCPUs (AMD EPYC).", "the guest's own crystal, relaxed in r²SCAN+rVV10, in our DFT code (1 atoms): 10 s on 8 vCPUs (AMD EPYC).", "the guest's own crystal, relaxed in PBEsol, in our DFT code (1 atoms): 7 s on 8 vCPUs (AMD EPYC)."]}